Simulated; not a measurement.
{"formula": "Pd3Ag3Au2", "space_group": "Pmmm", "property": "orbital make-up of the electronic states", "method": {"name": "r²SCAN, with Löwdin's projections of the states", "program": "our DFT code", "known_error": "In our tests on 61 crystals, our DFT code and VASP agreed within 0.05 eV on a centre and 1 point on a share nine times in ten, but another choice of orbitals often changes a share by 10 to 60% of itself, and typically moves a centre by 0.1 eV, or by 0.3 for an early metal's d and 0.7 for a metal's p."}, "notes": ["Our DFT code projects the states on free atoms' orbitals, made orthogonal by Löwdin's method, and our own script averages over energy, so counts and shares are approximate.", "A shell's centre is the mean energy of the middle 80% of its filled states, over all its element's atoms, and its marks are the means around their 10% and 90% points. Its count includes its share of the bonds, so a formally empty shell has one too.", "Energies are from the Fermi level, and states are counted down to −12 eV. A shell may have gaps between its marks, so its centre is a mean and needn't be a level. Weight in a distant band can pull a mark far out, and the centre too.", "Densities of states are of both spins, and are converged to about 5%, except beside narrow peaks and in dips. Those at the Fermi level are averaged over about 0.1 eV, so beside a steep edge they take in its tail.", "These states are calculated without spin–orbit coupling, which would split Au 5d."], "caution": "Some of these results are doubtful; see the notes after them.", "structure": {"cell": {"a": 4.057, "b": 4.071, "c": 7.925}, "sites": [["Pd", "1a", 0, 0, 0], ["Pd", "1c", 0, 0, 0.5], ["Pd", "1f", 0.5, 0.5, 0], ["Ag", "1h", 0.5, 0.5, 0.5], ["Ag", "2r", 0, 0.5, 0.2468], ["Au", "2s", 0.5, 0, 0.2463]], "relaxed_in": "r²SCAN", "starting_structure": "a calculated one from the Alexandria database"}, "values": {"filled_shells": {"Pd 4d": {"electrons_per_atom": 9.5, "centre_eV": -2.03, "lower_mark_eV": -4.6, "upper_mark_eV": -0.8}, "Ag 4d": {"electrons_per_atom": 9.9, "centre_eV": -4.37, "lower_mark_eV": -5.7, "upper_mark_eV": -2.4}, "Au 5d": {"electrons_per_atom": 9.8, "centre_eV": -4.05, "lower_mark_eV": -5.6, "upper_mark_eV": -1.7}}, "states_at_the_fermi_level_per_eV_per_atom": 0.32, "mean_states_per_eV_per_atom_in_ranges_from_the_fermi_level": {"−1.5 to 0 eV": 1.26, "−0.3 to 0 eV": 0.38, "0 to 0.3 eV": 0.3, "0 to 1.5 eV": 0.25}, "shares_at_the_fermi_level_percent": {"Pd 4d": 47, "Au 5d": 7, "Ag 4d": 6, "the rest": 40}, "states_at_the_fermi_level_per_eV_per_atom_of_its_element": {"Pd 4d": 0.4, "Ag 4d": 0.048, "Au 5d": 0.09}}, "ground_state": {"method": "r²SCAN", "program": "our DFT code", "energy_above_hull_meV_per_atom": 0, "magnetic_order": "none"}, "notes_on_the_results": {"notes": ["Within 1.5 eV of the Fermi level the density of states, per eV and atom and averaged over about 0.1 eV, is highest (2.02) at the lower end of that range. Within 1.5 eV of the Fermi level it is lowest (0.19) at +1.20 eV.", "The rest of the states lies in shells that aren't named, such as most elements' outer s, or in no orbital, as between the atoms. At the Fermi level it is so large that the named shells are a poor description. Most metals' empty p shells aren't projected on, so their neighbours' counts and shares take in part of that weight."]}, "run_times": {"this_property": ["Our DFT code, r²SCAN single point with density of states (8 atoms, 405 k-points, 2,304-point k-mesh for the density of states): 23 s on 16 vCPUs (AMD EPYC)."]}}